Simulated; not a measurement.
{"formula": "BN", "space_group": "P6_3/mmc", "property": "band gap", "method": {"name": "HSE06, without phonons or spin–orbit coupling, but for the values that name the coupling", "program": "dft"}, "notes": ["HSE06's band edges were sought on its k-mesh, at points where the ground state's bands lie at or near their edges, and where its own levels pointed to a narrower gap. So a place that symmetry doesn't fix is usually taken from those bands, and is only rough.", "Coordinates of k are in the reciprocal axes of the conventional cell."], "values": {"band_gap_eV": 4.76, "gap_type": "indirect", "valence_top_at": "K", "conduction_bottom_at": "M", "least_direct_gap_eV": 5.42, "least_direct_gap_at": "near k = (0.37, 0.27, 0)", "band_gap_with_spin_orbit_eV": 4.76}, "measured": ["Measured: band gap 6.0 eV (hexagonal (α-BN), approximate).", "Measured: band gap 6.4 eV (hexagonal, approximate).", "Measured on BN (hexagonal (h-BN), P63/mmc): smallest direct gap 6.45 eV (film, doped, 300 K, photocurrent excitation spectroscopy).", "Measured on BN (hexagonal layered, P63/mmc): smallest direct gap 6.36 eV (film, 300 K, photocurrent excitation spectroscopy).", "Measured on BN (hexagonal (h-BN), P63/mmc): smallest direct gap 6.4 eV (film, 300 K, photocurrent spectroscopy)."], "structure": {"cell": {"a": 2.499, "c": 7.005}, "sites": [["B", "2c", "1/3", "2/3", 0.25], ["N", "2b", 0, 0, 0.25]], "relaxed_in": "r²SCAN+rVV10", "starting_structure": "a calculated one from the Materials Project"}, "ground_state": {"method": "r²SCAN+rVV10", "program": "dft", "energy_above_hull_meV_per_atom": 14, "band_gap_eV": 3.97, "magnetic_order": "none"}, "notes_on_the_results": {"notes": ["Spin–orbit coupling doesn't change the gap in r²SCAN on this structure, and so is taken not to change HSE06's.", "The remaining notes are on the crystal's structure and ground state.", "The crystal lies 14 meV per atom above another structure of this formula, a measured one (COD 9008997) in space group P6_3/mmc too but with its atoms arranged differently."], "on_the_method": {"known_error": "In our tests on crystals other than halides to which it gave 4 to 6 eV, HSE06 missed 14 measured band gaps by 0.4 eV on average, nearly always too narrow, and 28 edges of absorption by as much, either way."}}, "run_times": {"this_property": ["HSE06 single point with band energies (4 atoms, 192 k-points, bands at 3 k-points): 7 s on 16 vCPUs (Intel Xeon).", "r²SCAN single point, 2 runs (4 atoms): 1 s (324 k-points) and 2 s (1,350 k-points) on 4 vCPUs.", "r²SCAN single point with band energies, 3 runs (4 atoms, 324 k-points): from 1 s (bands at 14 k-points) to 2 s (bands at 33 k-points) on 4 vCPUs (AMD EPYC), summing to 5 s.", "r²SCAN+SOC single point with band energies (4 atoms, 324 k-points, with a search for the band edges): 6 s on 4 vCPUs (AMD EPYC).", "Together these used 2.8 vCPU-minutes.", "Of these, the runs added for a study of the band edges with spin–orbit coupling used 56 vCPU-seconds."]}}